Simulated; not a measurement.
{"formula": "CuNbO3", "space_group": "C2/m", "property": "point defect", "of": {"defect": "Cu on Nb's site", "site": ["Nb", "4h", 0, 0.2015, 0.5]}, "method": {"name": "HSE06 supercell at one k-point, with the atoms held where r²SCAN left them after a search in PBEsol, and corrected for its size", "program": "VASP 6.6.1, with our DFT code for the band gap and the permittivities, and pydefect 0.10.1 for the correction", "known_error": "This sort of defect wasn't checked systematically, but donors' levels deeper than 0.1 eV were 0.3 eV from measured ones on average, and anion vacancies' 0.5 eV."}, "notes": ["Where Cu has a partly filled d or f shell, its levels are less sure, since its structures and spins are r²SCAN's, and a hybrid too can misplace such a shell.", "Only the nearest neighbours are listed, so longer bonds may be left out.", "The remaining notes are on the crystal's structure and ground state.", "r²SCAN binds monovalent Cu in oxides too weakly against divalent Cu and the metal, by about 0.1 eV for each Cu atom in our test against measurement. So it makes Cu₂O unstable against CuO and Cu, though the real one is stable.", "r²SCAN puts Cu's and Ag's filled d levels too high, so such a compound's gap is typically 0.8 to 1.5 eV too narrow, and can close."], "caution": "Some of these results are doubtful; see the notes after them.", "structure": {"cell": {"a": 9.545, "b": 8.549, "c": 6.746, "beta": 90.47}, "sites": [["Cu", "4g", 0, 0.1536, 0], ["Cu", "4i", 0.2184, 0, 0.2057], ["Nb", "4h", 0, 0.2015, 0.5], ["Nb", "4i", 0.2519, 0, 0.7297], ["O", "4i", 0.1287, 0, 0.4435], ["O", "4i", 0.3161, 0, 0.9803], ["O", "8j", 0.0956, 0.1636, 0.761], ["O", "8j", 0.131, 0.3381, 0.3913]], "relaxed_in": "r²SCAN", "starting_structure": "a measured one from the Crystallography Open Database"}, "values": {"host_band_gap_eV": 2.21, "stable_charges": null, "transition_levels": [{"charges": "0/-1", "above_valence_band_eV": null, "below_conduction_band_eV": null}, {"charges": "-1/-2", "above_valence_band_eV": null, "below_conduction_band_eV": null}, {"charges": "-2/-3", "above_valence_band_eV": null, "below_conduction_band_eV": null}]}, "ground_state": {"method": "r²SCAN", "program": "our DFT code", "energy_above_hull_meV_per_atom": 32, "magnetic_order": "none"}, "notes_on_the_results": {"notes": ["Charges from −2 to −4 were calculated, in a supercell of 80 atoms whose images lie 10.9 Å apart. There, at one mean-value k-point, away from Γ, VASP relaxed eight defect structures with PBEsol, and then, with r²SCAN, the best at each charge that the defect held. A relaxation stops, often at its first step in the second functional, once it is predicted to gain under 4 meV more in the first or 8 meV in the second, and that gain is counted. One that runs out of steps may have up to 50 meV left. The size correction (after Kumagai and Oba) uses a static permittivity of 10 to 26 by axis. Of two sites it is on the one that is lowest at a charge of −4, by 0.54 eV in PBEsol. Its other charges were started only there, and on another site its levels may differ.", "VASP then ran HSE06 on three of the defect's structures and on the perfect cell, with the atoms held. Those are the states that were stable in r²SCAN or might become so, and the hybrid hasn't tested any other charge. The valence-band top is the perfect cell's highest level, moved by r²SCAN's step from its k-point to the true top, and the gap of 2.2 eV is HSE06's by our DFT code.", "As the Fermi level rises through the gap, the defect's charge seems to go from 0 to −1, then −2, then −3. (0/−1) isn't settled: at a charge of 0, a further hole may well be held like the one before it, but this method can't show by how much. (−1/−2) isn't settled: at a charge of −1, a further hole may well be held like the one before it, but this method can't show by how much. (−2/−3) isn't settled: at a charge of −2, a further hole may well be held like the one before it, but this method can't show by how much. It isn't known whether the defect can turn positive.", "Counting from the valence-band top, the study from r²SCAN's energies, in the same gap, has (0/−1) not settled; (−1/−2) not settled; (−2/−3) at 0.80 eV. Not all of that study's levels are settled.", "At a charge of −3, with one unpaired electron and 74% of the atoms' spin on one Cu, it has 4 O at 1.90 to 2.00 Å, where Nb had 6 O at 1.87 to 2.15 Å (of which 2 O are now 2.37 Å away).", "At a charge of −3, HSE06 leaves a force of 0.8 eV/Å, net of any in the perfect cell, on an atom, so that state might gain up to some tenths of an eV by relaxing.", "These further numbers aren't settled. By HSE06's own states, at −2, −3 and −4, (−2/−3) lies 0.07 eV inside the valence band."]}, "run_times": {"this_property": ["Our DFT code, r²SCAN single point (20 atoms, 36 k-points): 9 s on 4 vCPUs (AMD EPYC).", "Our DFT code, HSE06 single point with band energies (20 atoms, 75 k-points, bands at 5 k-points): 4.6 min on 16 vCPUs (AMD EPYC).", "Our DFT code, r²SCAN single point with band energies (20 atoms, 72 k-points, bands at 4 k-points): 12 s on 4 vCPUs (AMD EPYC).", "Our DFT code, r²SCAN DFPT Γ-point phonons, permittivity and Born charges with their ground state (20 atoms, 96 k-points, further k-points of its own for the field's response): 1.8 min on 16 vCPUs (AMD EPYC).", "pydefect, finite-size charge corrections, 14 runs: 2 to 3 s each on 4 vCPUs, summing to 38 s.", "Its runs, timed or not, include those on the perfect crystal, and the semilocal search for the defect's structures."]}}